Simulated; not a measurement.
{"formula": "Sr2FeSbO6", "space_group": "C2/m", "property": "band gap", "method": {"name": "HSE06, without phonons or spin–orbit coupling, but for the values that name the coupling", "program": "dft", "known_error": "In our tests on 44 magnetic insulators of 3d metals, HSE06 missed the measured gap, mostly an edge of absorption, by 0.7 eV on average, and was usually too wide."}, "notes": ["Whether the gap is direct is judged in the zone of the magnetic cell, which is twice as large as the crystal's primitive cell and folds its bands.", "Excitations within a partly filled d shell can absorb light far below this gap.", "That is with the moments along c, and is only an estimate, since a magnet's band edges may be other states in the two methods.", "The remaining notes are on the crystal's structure and ground state.", "r²SCAN+U can choose the wrong magnetic order, or give one to a crystal that really has none."], "caution": "The crystal's structure or ground state is in some doubt; see the notes after the results.", "structure": {"cell": {"a": 9.705, "b": 5.601, "c": 5.637, "beta": 125.49}, "sites": [["Sr", "4i", 0.2501, 0, 0.7476], ["Fe", "2a", 0, 0, 0], ["Sb", "2d", 0, 0.5, 0.5], ["O", "4i", 0.2522, 0, 0.2009], ["O", "8j", 0.0269, 0.2519, 0.2795]], "relaxed_in": "r²SCAN+U (U = 2.5 eV on Fe)", "starting_structure": "a calculated one from the Materials Project"}, "values": {"band_gap_eV": 3.49, "gap_type": "indirect", "least_direct_gap_eV": 3.56, "band_gap_with_spin_orbit_eV": 3.49, "sizes_of_the_largest_moments_within_atomic_spheres_μB": {"Fe": 4.05}}, "ground_state": {"method": "r²SCAN+U", "program": "dft", "energy_above_hull_meV_per_atom": 0, "band_gap_eV": 2.49, "band_gap_with_spin_orbit_eV": 2.49, "magnetic_order": "antiferromagnetic"}, "notes_on_the_results": {"notes": ["Spin–orbit coupling doesn't change the gap in r²SCAN+U on this structure, and so is taken not to change HSE06's.", "The remaining notes are on the crystal's structure and ground state.", "In its magnetic order, a distortion shifts atoms by up to 0.01 Å, which is averaged out in the structure that is given."]}, "run_times": {"this_property": ["HSE06 single point with band energies (20 atoms, 36 k-points, bands at 7 k-points, spin-polarised): 44 s on 16 vCPUs (AMD EPYC)."]}}